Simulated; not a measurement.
{"pair": "Ca–W", "atomic_numbers": [20, 74], "series": ["Short-range repulsion between Ca and another atom", "Short-range repulsion between W and another atom"], "about": "The energy of two neutral atoms as they're pushed together, over that of the separate atoms in the same method. It sets how an ion scatters and slows in plasma etching, sputtering and implantation. Each value is that of the lowest electronic state found with the nuclei at rest. A real collision can be too fast to stay in that state, and can eject electrons, and in a solid the neighbours change the last few eV.", "method": "All-electron calculations in PySCF, spin-unrestricted, with scalar relativity (spin-free X2C), Gaussian nuclei, density fitting and no spin–orbit coupling. The basis is Dyall's uncontracted all-electron triple-zeta one, to which we added even-tempered diffuse functions, and d and f functions in its gaps. It has no counterpoise correction. Of the functionals, r²SCAN is the main one, and only ωB97M-V has a term for dispersion.", "search": "At each distance r²SCAN searched the spins and the numbers of filled σ, π, δ and φ orbitals, in the like double-zeta basis, with real orbitals and the symmetry C2v. It moved one electron at a time, tried the neighbouring distances' configurations and orbitals, and tried opposite spins on the two atoms. The other methods ranked up to twelve of its configurations within 2 eV of its lowest, in that basis. Its own lowest few and each of theirs were then run in the triple-zeta basis, where each method gives its lowest. They all start from r²SCAN's orbitals, so they can miss a state that it puts higher or lacks, as where Hartree–Fock would part the two spins further, or slide into another of the same symmetry. No solution's stability was tested, so one may be a saddle point, and too high. For each free atom, up to eight within 2 eV were run in every method. A d-block atom was also run from every high-spin filling of its s and d orbitals, and of their hybrids. Under about 100 eV, Hartree–Fock then made a like search of its own for the pair, and gives the lower of its two results. MP2 and CCSD(T) weren't run on that search's states.", "correlated_methods": "CCSD(T) is unrestricted MP2 in the triple-zeta basis, plus the difference between CCSD(T) and MP2 in the double-zeta one, without its highest empty orbitals. For the pair it's the lowest over the configurations that are lowest in r²SCAN, ωB97M-V or MP2. A run with an amplitude over 0.6 has broken down, and isn't counted, for the pair or for an atom. CCSD(T) also needs the same Hartree–Fock determinant in both bases. So under 100 eV it isn't given where a jump in the difference between their MP2 correlation energies suggests otherwise, as at about 0.2% of points. MP2 and CCSD(T) correlate the outer 36 of the 94 electrons, and are given only at distances where a gap still lies between those and the rest. In MP2 tests of four heavy pairs that freeze shallow shells, that raised the repulsion by up to 4% at 20 to 110 eV, and by up to 16% at a few eV.", "formulas": "ZBL, Kr–C and Molière aren't calculations of this pair. They're the general screened Coulomb formulas that simulators of sputtering and implantation use, with the last two on Firsov's screening length, as in SDTrimSP's manual (Mutzke et al., report IPP 2019-02).", "numerical_checks": "A sample of 89 pairs was searched again, about twice as widely. Atoms with open d shells are the hardest to search, and there is one such atom in 39 of those pairs, and two in 14. Of the sample's 1845 distances, the second search was over 0.05 eV lower at 5 (at worst by 0.08 eV, for Mg–La at 2.2 Å, or 4% of its energy of 2.11 eV), and the first at 4 (at worst by 0.12 eV, for Br–Zr at 2 Å, or 7.1% of its energy of -1.67 eV). At 24 test geometries of 12 pairs, a much finer grid, exact integrals on the same density, and dropping fewer nearly dependent functions each moved r²SCAN's repulsion by at most 0.004 eV, and at most 0.7%.", "lab_check": "This sort of pair hasn't been checked against measurements, which we have only for pairs of noble gases. Pairs of noble gases missed our check against 26 curves of 14 pairs, which were fitted to the scattering of fast beams between 1954 and 1974, and mostly come from one review (Leonas, Sov. Phys. Usp. 15, 266 (1973)). At the middles of those curves, from 0.4 to 78 eV, r²SCAN's closest approach is off by a mean 5.4% (the mark was 5%, the signed mean is +3.7% and the worst 13%), CCSD(T)'s by 5.4% and the ZBL formula's by 9.7%. In its changes between pairs, of a mean 0.61 Å, r²SCAN is off by 21% (the mark was a third), with the right sign in 219 of the 222 over 0.1 Å.", "doubts": ["All the methods lack spin–orbit coupling, which is strong in W. In rough tests of six pairs with W, Pt, Pb or Bi (smeared r²SCAN without spin, in the double-zeta basis), it raised the repulsion by 8 to 48% at 2 to 5 eV, and moved it by up to 5% near 35 eV, and by at most 0.6% over 200 eV. So the last few eV are probably too low, and the free atom's spin needn't be the real one's.", "Some of these results are doubtful; see the notes after them."], "free_atoms_in_r²SCAN": {"Ca": {"spin": 0, "highest_filled_level_eV": -3.83}, "W": {"spin": 6, "highest_filled_level_eV": -4.3}}, "energies_eV": [{"distance_Å": 0.3, "r²SCAN": 8435.3, "LDA": 8417.6, "PBE0": 8431.5, "ωB97M-V": 8435.3, "Hartree–Fock": 8439.8, "ZBL": 9188.2, "Kr–C": 8578.5, "Molière": 9110.6}, {"distance_Å": 0.35, "r²SCAN": 5630.7, "LDA": 5615.4, "PBE0": 5627.8, "ωB97M-V": 5631.1, "Hartree–Fock": 5636.1, "ZBL": 6164.4, "Kr–C": 5737.5, "Molière": 6374.9}, {"distance_Å": 0.4, "r²SCAN": 3865.4, "LDA": 3852.3, "PBE0": 3863.2, "ωB97M-V": 3865.8, "Hartree–Fock": 3870.8, "ZBL": 4279.9, "Kr–C": 3962.3, "Molière": 4600.0}, {"distance_Å": 0.45, "r²SCAN": 2703.7, "LDA": 2692.8, "PBE0": 2702.2, "ωB97M-V": 2704.1, "Hartree–Fock": 2708.6, "MP2": 2703.4, "CCSD(T)": 2704.7, "ZBL": 3054.3, "Kr–C": 2808.1, "Molière": 3392.6}, {"distance_Å": 0.5, "r²SCAN": 1937.3, "LDA": 1928.1, "PBE0": 1936.5, "ωB97M-V": 1937.8, "Hartree–Fock": 1942.6, "MP2": 1936.0, "CCSD(T)": 1937.6, "ZBL": 2228.9, "Kr–C": 2033.3, "Molière": 2542.8}, {"distance_Å": 0.6, "r²SCAN": 1066.3, "LDA": 1059.1, "PBE0": 1066.3, "ωB97M-V": 1067.2, "Hartree–Fock": 1073.1, "MP2": 1064.4, "CCSD(T)": 1066.6, "ZBL": 1250.6, "Kr–C": 1122.5, "Molière": 1477.9}, {"distance_Å": 0.7, "r²SCAN": 621.5, "LDA": 615.4, "PBE0": 621.8, "ωB97M-V": 622.5, "Hartree–Fock": 629.5, "MP2": 619.5, "CCSD(T)": 622.0, "ZBL": 739.5, "Kr–C": 653.3, "Molière": 886.3}, {"distance_Å": 0.8, "r²SCAN": 369.7, "LDA": 364.4, "PBE0": 370.1, "ωB97M-V": 370.7, "Hartree–Fock": 378.5, "MP2": 367.5, "CCSD(T)": 370.4, "ZBL": 454.7, "Kr–C": 395.3, "Molière": 543.3}, {"distance_Å": 0.9, "r²SCAN": 225.1, "LDA": 220.7, "PBE0": 225.9, "ωB97M-V": 226.7, "Hartree–Fock": 234.5, "MP2": 223.3, "CCSD(T)": 226.2, "ZBL": 288.2, "Kr–C": 246.1, "Molière": 338.4}, {"distance_Å": 1.0, "r²SCAN": 139.8, "LDA": 136.0, "PBE0": 140.6, "ωB97M-V": 141.4, "Hartree–Fock": 149.2, "MP2": 138.2, "CCSD(T)": 141.1, "ZBL": 187.4, "Kr–C": 156.5, "Molière": 213.5}, {"distance_Å": 1.1, "r²SCAN": 89.03, "LDA": 85.71, "PBE0": 89.8, "ωB97M-V": 90.51, "Hartree–Fock": 97.84, "MP2": 87.74, "CCSD(T)": 90.3, "ZBL": 124.5, "Kr–C": 101.1, "Molière": 136.0}, {"distance_Å": 1.2, "r²SCAN": 57.79, "LDA": 54.76, "PBE0": 58.47, "ωB97M-V": 59.1, "Hartree–Fock": 66.07, "MP2": 56.73, "CCSD(T)": 59.02, "ZBL": 84.32, "Kr–C": 66.18, "Molière": 87.38}, {"distance_Å": 1.3, "r²SCAN": 37.39, "LDA": 34.61, "PBE0": 38.0, "ωB97M-V": 38.4, "Hartree–Fock": 45.15, "MP2": 36.63, "CCSD(T)": 38.65, "ZBL": 58.13, "Kr–C": 43.72, "Molière": 56.54}, {"distance_Å": 1.4, "r²SCAN": 23.7, "LDA": 21.07, "PBE0": 24.21, "ωB97M-V": 24.58, "Hartree–Fock": 30.96, "MP2": 23.11, "CCSD(T)": 24.87, "ZBL": 40.73, "Kr–C": 29.11, "Molière": 36.8}, {"distance_Å": 1.5, "r²SCAN": 14.76, "LDA": 12.36, "PBE0": 15.26, "ωB97M-V": 15.59, "Hartree–Fock": 21.53, "MP2": 14.42, "CCSD(T)": 15.86, "ZBL": 28.96, "Kr–C": 19.5, "Molière": 24.07}, {"distance_Å": 1.6, "r²SCAN": 9.078, "LDA": 6.872, "PBE0": 9.565, "ωB97M-V": 9.84, "Hartree–Fock": 15.26, "MP2": 8.966, "CCSD(T)": 10.09, "ZBL": 20.87, "Kr–C": 13.13, "Molière": 15.82}, {"distance_Å": 1.8, "r²SCAN": 3.502, "LDA": 1.629, "PBE0": 3.973, "ωB97M-V": 4.146, "Hartree–Fock": 8.469, "MP2": 3.79, "CCSD(T)": 4.322, "ZBL": 11.23, "Kr–C": 6.033, "Molière": 6.907}, {"distance_Å": 2.0, "r²SCAN": 1.364, "LDA": -0.097, "PBE0": 1.793, "ωB97M-V": 2.024, "Hartree–Fock": 5.061, "MP2": 2.116, "CCSD(T)": 2.289, "ZBL": 6.282, "Kr–C": 2.808, "Molière": 3.054}, {"distance_Å": 2.2, "r²SCAN": 0.272, "LDA": -0.956, "PBE0": 0.695, "ωB97M-V": 0.945, "Hartree–Fock": 2.933, "MP2": 0.996, "CCSD(T)": 1.075, "ZBL": 3.625, "Kr–C": 1.321, "Molière": 1.364}, {"distance_Å": 2.4, "r²SCAN": -0.294, "LDA": -1.255, "PBE0": -0.102, "ωB97M-V": -0.096, "Hartree–Fock": 1.56, "MP2": -0.087, "CCSD(T)": -0.057, "ZBL": 2.143, "Kr–C": 0.627, "Molière": 0.614}, {"distance_Å": 2.6, "r²SCAN": -0.863, "LDA": -1.698, "PBE0": -0.711, "ωB97M-V": -0.692, "Hartree–Fock": 0.755, "MP2": -0.636, "CCSD(T)": -0.673, "ZBL": 1.289, "Kr–C": 0.299, "Molière": 0.279}], "closest_approach": {"about": "The turning point of a head-on collision with that energy in the centre-of-mass frame, by interpolating each method's energies.", "values": [{"energy_eV": 1, "distance_Å": {"r²SCAN": 2.053, "LDA": 1.854, "PBE0": 2.136, "ωB97M-V": 2.19, "Hartree–Fock": 2.526, "MP2": 2.199, "CCSD(T)": 2.212, "ZBL": 2.702, "Kr–C": 2.274, "Molière": 2.278}, "formulas'_errors_in_%_of_r²SCAN's_distance": {"ZBL": 31.6, "Kr–C": 10.8, "Molière": 10.9}, "of_the_methods_but_Hartree–Fock": {"spread_in_%_of_r²SCAN's_distance": 17.4, "against_ZBL": "all stop the atoms closer together"}}, {"energy_eV": 3, "distance_Å": {"r²SCAN": 1.834, "LDA": 1.723, "PBE0": 1.87, "ωB97M-V": 1.888, "Hartree–Fock": 2.192, "MP2": 1.877, "CCSD(T)": 1.914, "ZBL": 2.271, "Kr–C": 1.983, "Molière": 2.004}, "formulas'_errors_in_%_of_r²SCAN's_distance": {"ZBL": 23.8, "Kr–C": 8.1, "Molière": 9.3}, "of_the_methods_but_Hartree–Fock": {"spread_in_%_of_r²SCAN's_distance": 10.4, "against_ZBL": "all stop the atoms closer together"}}, {"energy_eV": 10, "distance_Å": {"r²SCAN": 1.58, "LDA": 1.537, "PBE0": 1.59, "ωB97M-V": 1.596, "Hartree–Fock": 1.74, "MP2": 1.576, "CCSD(T)": 1.602, "ZBL": 1.839, "Kr–C": 1.67, "Molière": 1.71}, "formulas'_errors_in_%_of_r²SCAN's_distance": {"ZBL": 16.4, "Kr–C": 5.7, "Molière": 8.3}, "of_the_methods_but_Hartree–Fock": {"spread_in_%_of_r²SCAN's_distance": 4.1, "against_ZBL": "all stop the atoms closer together"}}, {"energy_eV": 30, "distance_Å": {"r²SCAN": 1.349, "LDA": 1.33, "PBE0": 1.353, "ωB97M-V": 1.356, "Hartree–Fock": 1.408, "MP2": 1.344, "CCSD(T)": 1.358, "ZBL": 1.489, "Kr–C": 1.393, "Molière": 1.448}, "formulas'_errors_in_%_of_r²SCAN's_distance": {"ZBL": 10.4, "Kr–C": 3.2, "Molière": 7.4}, "of_the_methods_but_Hartree–Fock": {"spread_in_%_of_r²SCAN's_distance": 2.1, "against_ZBL": "all stop the atoms closer together"}}, {"energy_eV": 100, "distance_Å": {"r²SCAN": 1.074, "LDA": 1.066, "PBE0": 1.076, "ωB97M-V": 1.077, "Hartree–Fock": 1.095, "MP2": 1.071, "CCSD(T)": 1.077, "ZBL": 1.156, "Kr–C": 1.103, "Molière": 1.169}, "formulas'_errors_in_%_of_r²SCAN's_distance": {"ZBL": 7.6, "Kr–C": 2.7, "Molière": 8.9}, "of_the_methods_but_Hartree–Fock": {"spread_in_%_of_r²SCAN's_distance": 1.0, "against_ZBL": "all stop the atoms closer together"}}, {"energy_eV": 300, "distance_Å": {"r²SCAN": 0.842, "LDA": 0.838, "PBE0": 0.842, "ωB97M-V": 0.842, "Hartree–Fock": 0.848, "MP2": 0.84, "CCSD(T)": 0.842, "ZBL": 0.891, "Kr–C": 0.858, "Molière": 0.926}, "formulas'_errors_in_%_of_r²SCAN's_distance": {"ZBL": 5.9, "Kr–C": 1.9, "Molière": 10.0}, "of_the_methods_but_Hartree–Fock": {"spread_in_%_of_r²SCAN's_distance": 0.5, "against_ZBL": "all stop the atoms closer together"}}, {"energy_eV": 1000, "distance_Å": {"r²SCAN": 0.611, "LDA": 0.61, "PBE0": 0.611, "ωB97M-V": 0.612, "Hartree–Fock": 0.613, "MP2": 0.611, "CCSD(T)": 0.612, "ZBL": 0.642, "Kr–C": 0.621, "Molière": 0.676}, "formulas'_errors_in_%_of_r²SCAN's_distance": {"ZBL": 4.9, "Kr–C": 1.5, "Molière": 10.5}, "of_the_methods_but_Hartree–Fock": {"spread_in_%_of_r²SCAN's_distance": 0.2, "against_ZBL": "all stop the atoms closer together"}}, {"energy_eV": 3000, "distance_Å": {"r²SCAN": 0.4351, "LDA": 0.4346, "PBE0": 0.435, "ωB97M-V": 0.4351, "Hartree–Fock": 0.4353, "ZBL": 0.4528, "Kr–C": 0.4401, "Molière": 0.471}, "formulas'_errors_in_%_of_r²SCAN's_distance": {"ZBL": 4.1, "Kr–C": 1.2, "Molière": 8.3}, "of_the_methods_but_Hartree–Fock": {"spread_in_%_of_r²SCAN's_distance": 0.1, "against_ZBL": "all stop the atoms closer together"}}]}, "momentum_transfer_cross_section": {"about": "The classical scattering integral of 1 − cos θ over the impact area, at that energy in the centre-of-mass frame, by our own quadrature. A calculated curve counts only where it's positive, so the pair's attraction is left out. The nuclear stopping is the energy that the moving atom loses to one at rest, integrated over the impact area, and so is that area times half its loss in a head-on collision. It's for the elements' mean masses, and leaves out electronic stopping.", "values": [{"energy_eV": 100, "area_Å²": {"r²SCAN": 4.2, "LDA": 4.14, "PBE0": 4.21, "ωB97M-V": 4.22, "MP2": 4.16, "CCSD(T)": 4.22, "ZBL": 4.89, "Kr–C": 4.41, "Molière": 4.89}, "formulas'_errors_in_%_of_r²SCAN's_area": {"ZBL": 16.4, "Kr–C": 5.0, "Molière": 16.5}, "nuclear_stopping": {"Ca on W": {"energy_in_the_laboratory_eV": 122, "eV_Å²": {"r²SCAN": 150.0, "ZBL": 175.0}}, "W on Ca": {"energy_in_the_laboratory_eV": 559, "eV_Å²": {"r²SCAN": 689.0, "ZBL": 802.0}}}}, {"energy_eV": 300, "area_Å²": {"r²SCAN": 2.63, "LDA": 2.61, "PBE0": 2.64, "ωB97M-V": 2.64, "MP2": 2.62, "CCSD(T)": 2.64, "ZBL": 2.97, "Kr–C": 2.75, "Molière": 3.16}, "formulas'_errors_in_%_of_r²SCAN's_area": {"ZBL": 12.9, "Kr–C": 4.4, "Molière": 20.1}, "nuclear_stopping": {"Ca on W": {"energy_in_the_laboratory_eV": 365, "eV_Å²": {"r²SCAN": 283.0, "ZBL": 319.0}}, "W on Ca": {"energy_in_the_laboratory_eV": 1676, "eV_Å²": {"r²SCAN": 1300.0, "ZBL": 1470.0}}}}, {"energy_eV": 1000, "area_Å²": {"r²SCAN": 1.45, "LDA": 1.45, "PBE0": 1.45, "ωB97M-V": 1.45, "MP2": 1.45, "CCSD(T)": 1.45, "ZBL": 1.6, "Kr–C": 1.5, "Molière": 1.77}, "formulas'_errors_in_%_of_r²SCAN's_area": {"ZBL": 10.1, "Kr–C": 2.9, "Molière": 21.9}, "nuclear_stopping": {"Ca on W": {"energy_in_the_laboratory_eV": 1218, "eV_Å²": {"r²SCAN": 520.0, "ZBL": 573.0}}, "W on Ca": {"energy_in_the_laboratory_eV": 5587, "eV_Å²": {"r²SCAN": 2390.0, "ZBL": 2630.0}}}}, {"energy_eV": 3000, "area_Å²": {"r²SCAN": 0.762, "LDA": 0.76, "PBE0": 0.762, "ωB97M-V": 0.762, "ZBL": 0.832, "Kr–C": 0.784, "Molière": 0.919}, "formulas'_errors_in_%_of_r²SCAN's_area": {"ZBL": 9.2, "Kr–C": 2.9, "Molière": 20.6}, "nuclear_stopping": {"Ca on W": {"energy_in_the_laboratory_eV": 3654, "eV_Å²": {"r²SCAN": 818.0, "ZBL": 894.0}}, "W on Ca": {"energy_in_the_laboratory_eV": 16761, "eV_Å²": {"r²SCAN": 3750.0, "ZBL": 4100.0}}}}]}, "electronic_states": {"about": "In r²SCAN. The screening is the energy as a share of the bare nuclei's repulsion. The spin is the excess of electrons with one spin over those with the other, or 2S. Where S² is well over S(S + 1), the determinant mixes several spin states, and its spin needn't be the true ground state's. Other methods' spins are given where their lowest configuration's differs. A dipole is positive if the second atom's end is. The next configuration's energy is over the lowest's, and is given only where one that was run lies within 1 eV. It has to differ in its numbers of σ, π, δ or φ electrons, or of doubly filled orbitals.", "values": [{"distance_Å": 0.3, "screening": 0.119, "electrons": "34 σ, 40 π, 16 δ, 4 φ", "spin": 0, "S²": 0.0, "highest_filled_level_eV": -5.9, "dipole_D": -2.72, "starts_tried": 5}, {"distance_Å": 0.35, "screening": 0.0925, "electrons": "34 σ, 40 π, 16 δ, 4 φ", "spin": 0, "S²": 0.0, "highest_filled_level_eV": -6.66, "dipole_D": -1.18, "starts_tried": 7}, {"distance_Å": 0.4, "screening": 0.0726, "electrons": "34 σ, 40 π, 16 δ, 4 φ", "spin": 0, "S²": 0.0, "highest_filled_level_eV": -6.4, "dipole_D": -0.9, "starts_tried": 7}, {"distance_Å": 0.45, "screening": 0.0571, "electrons": "34 σ, 40 π, 16 δ, 4 φ", "spin": 0, "S²": 0.0, "highest_filled_level_eV": -6.34, "dipole_D": -1.15, "starts_tried": 7}, {"distance_Å": 0.5, "screening": 0.0455, "electrons": "34 σ, 40 π, 16 δ, 4 φ", "spin": 0, "S²": 0.0, "highest_filled_level_eV": -6.38, "dipole_D": -1.28, "starts_tried": 5}, {"distance_Å": 0.6, "screening": 0.03, "electrons": "34 σ, 40 π, 16 δ, 4 φ", "spin": 0, "S²": 0.0, "highest_filled_level_eV": -6.48, "dipole_D": -0.96, "starts_tried": 5}, {"distance_Å": 0.7, "screening": 0.0204, "electrons": "34 σ, 40 π, 16 δ, 4 φ", "spin": 0, "S²": 0.0, "highest_filled_level_eV": -6.34, "dipole_D": 0.12, "starts_tried": 9}, {"distance_Å": 0.8, "screening": 0.0139, "electrons": "34 σ, 40 π, 16 δ, 4 φ", "spin": 0, "S²": 0.0, "highest_filled_level_eV": -5.63, "dipole_D": 1.27, "starts_tried": 9}, {"distance_Å": 0.9, "screening": 0.00951, "electrons": "35 σ, 39 π, 16 δ, 4 φ", "spin": 2, "S²": 2.01, "highest_filled_level_eV": -4.73, "dipole_D": 0.18, "next_configuration_eV": 0.2, "starts_tried": 16}, {"distance_Å": 1.0, "screening": 0.00656, "electrons": "36 σ, 38 π, 16 δ, 4 φ", "spin": 2, "S²": 2.01, "highest_filled_level_eV": -5.22, "dipole_D": 0.13, "starts_tried": 17}, {"distance_Å": 1.1, "screening": 0.0046, "electrons": "36 σ, 38 π, 16 δ, 4 φ", "spin": 2, "S²": 2.01, "highest_filled_level_eV": -4.53, "dipole_D": 0.38, "next_configuration_eV": 0.93, "starts_tried": 20}, {"distance_Å": 1.2, "screening": 0.00325, "electrons": "36 σ, 38 π, 16 δ, 4 φ", "spin": 2, "S²": 2.01, "highest_filled_level_eV": -3.61, "dipole_D": 0.24, "next_configuration_eV": 0.1, "starts_tried": 19}, {"distance_Å": 1.3, "screening": 0.00228, "electrons": "36 σ, 39 π, 15 δ, 4 φ", "spin": 2, "S²": 2.01, "highest_filled_level_eV": -3.59, "dipole_D": -0.27, "next_configuration_eV": 0.07, "starts_tried": 23}, {"distance_Å": 1.4, "screening": 0.00156, "electrons": "36 σ, 40 π, 14 δ, 4 φ", "spin": 0, "S²": 1.01, "highest_filled_level_eV": -3.67, "dipole_D": -1.05, "spin_in_other_methods": {"LDA": 2, "PBE0": 2, "ωB97M-V": 2, "Hartree–Fock": 2, "MP2": 2, "CCSD(T)": 2}, "next_configuration_eV": 0.4, "starts_tried": 20}, {"distance_Å": 1.5, "screening": 0.00104, "electrons": "36 σ, 40 π, 14 δ, 4 φ", "spin": 0, "S²": 1.01, "highest_filled_level_eV": -3.52, "dipole_D": -1.75, "spin_in_other_methods": {"LDA": 2, "PBE0": 2, "ωB97M-V": 2, "Hartree–Fock": 4, "MP2": 2, "CCSD(T)": 2}, "next_configuration_eV": 0.68, "starts_tried": 19}, {"distance_Å": 1.6, "screening": 0.000682, "electrons": "36 σ, 40 π, 14 δ, 4 φ", "spin": 0, "S²": 1.01, "highest_filled_level_eV": -3.46, "dipole_D": -2.46, "spin_in_other_methods": {"LDA": 2, "PBE0": 2, "ωB97M-V": 2, "Hartree–Fock": 4, "MP2": 2, "CCSD(T)": 2}, "next_configuration_eV": 0.69, "starts_tried": 20}, {"distance_Å": 1.8, "screening": 0.000296, "electrons": "36 σ, 40 π, 14 δ, 4 φ", "spin": 0, "S²": 1.01, "highest_filled_level_eV": -3.16, "dipole_D": -3.92, "spin_in_other_methods": {"LDA": 2, "PBE0": 2, "ωB97M-V": 2, "Hartree–Fock": 4, "MP2": 2, "CCSD(T)": 2}, "next_configuration_eV": 0.33, "starts_tried": 27}, {"distance_Å": 2.0, "screening": 0.000128, "electrons": "37 σ, 39 π, 14 δ, 4 φ", "spin": 4, "S²": 6.14, "highest_filled_level_eV": -3.28, "dipole_D": -5.0, "spin_in_other_methods": {"Hartree–Fock": 6, "MP2": 2}, "next_configuration_eV": 0.25, "starts_tried": 22}, {"distance_Å": 2.2, "screening": 2.81e-05, "electrons": "37 σ, 39 π, 14 δ, 4 φ", "spin": 4, "S²": 6.28, "highest_filled_level_eV": -2.92, "dipole_D": -4.24, "spin_in_other_methods": {"Hartree–Fock": 6, "MP2": 6, "CCSD(T)": 6}, "next_configuration_eV": 0.41, "starts_tried": 24}, {"distance_Å": 2.4, "screening": -3.32e-05, "electrons": "38 σ, 38 π, 14 δ, 4 φ", "spin": 6, "S²": 12.04, "highest_filled_level_eV": -3.38, "dipole_D": -0.98, "spin_in_other_methods": {"LDA": 4, "Hartree–Fock": 4}, "next_configuration_eV": 0.08, "starts_tried": 22}, {"distance_Å": 2.6, "screening": -0.000105, "electrons": "38 σ, 38 π, 14 δ, 4 φ", "spin": 6, "S²": 12.03, "highest_filled_level_eV": -3.43, "dipole_D": -1.12, "spin_in_other_methods": {"Hartree–Fock": 4}, "next_configuration_eV": 0.51, "starts_tried": 21}]}, "convergence_with_the_basis": [{"distance_Å": 0.45, "r²SCAN_eV": {"double_zeta": 2731.5, "triple_zeta": 2703.7, "quadruple_zeta": 2700.5}, "triple_over_quadruple_in_%": 0.1}, {"distance_Å": 0.8, "r²SCAN_eV": {"double_zeta": 380.1, "triple_zeta": 369.7, "quadruple_zeta": 368.3}, "triple_over_quadruple_in_%": 0.4}, {"distance_Å": 1.4, "r²SCAN_eV": {"double_zeta": 24.77, "triple_zeta": 23.7, "quadruple_zeta": 23.44}, "triple_over_quadruple_in_%": 1.1}, {"distance_Å": 1.8, "r²SCAN_eV": {"double_zeta": 3.971, "triple_zeta": 3.502, "quadruple_zeta": 3.436}, "triple_over_quadruple_in_%": 1.9}], "against_VASP": {"about": "How close VASP's PAW files can come. These are other runs than those above: r²SCAN without spin and with Fermi smearing of 0.3 eV, for the pair and its atoms, so that both codes treat spin and occupations alike. The values are free energies. VASP had its PBE-made files, a cubic box of 11 Å and the stated cutoff. Its error is against PySCF with all electrons, and includes those of its frozen cores, its overlapping spheres, its cutoff and its box, and that of PySCF's basis. The box's reached 3.5% in tests with Cs, at 3 eV. VASP's error is given as a percentage only where the all-electron repulsion is over 3 eV. A null is a run that didn't converge or finish, as VASP's may not where its spheres overlap far.", "values": [{"distance_Å": 1.0, "all_electrons_eV": 137.4, "VASP_eV": {"Ca_pv and W at 400 eV": 68.25, "Ca_sv and W_sv at 400 eV": 168.5, "Ca_sv_GW and W_sv_GW at 900 eV": 151.0}, "error_in_%": {"Ca_pv and W at 400 eV": -50.3, "Ca_sv and W_sv at 400 eV": 22.6, "Ca_sv_GW and W_sv_GW at 900 eV": 9.9}}, {"distance_Å": 1.1, "all_electrons_eV": 86.6, "VASP_eV": {"Ca_pv and W at 400 eV": 45.3, "Ca_sv and W_sv at 400 eV": 110.0, "Ca_sv_GW and W_sv_GW at 900 eV": 96.43}, "error_in_%": {"Ca_pv and W at 400 eV": -47.7, "Ca_sv and W_sv at 400 eV": 27.0, "Ca_sv_GW and W_sv_GW at 900 eV": 11.3}}, {"distance_Å": 1.2, "all_electrons_eV": 55.05, "VASP_eV": {"Ca_pv and W at 400 eV": 30.29, "Ca_sv and W_sv at 400 eV": 70.46, "Ca_sv_GW and W_sv_GW at 900 eV": 60.81}, "error_in_%": {"Ca_pv and W at 400 eV": -45.0, "Ca_sv and W_sv at 400 eV": 28.0, "Ca_sv_GW and W_sv_GW at 900 eV": 10.5}}, {"distance_Å": 1.3, "all_electrons_eV": 34.63, "VASP_eV": {"Ca_pv and W at 400 eV": 19.63, "Ca_sv and W_sv at 400 eV": 43.8, "Ca_sv_GW and W_sv_GW at 900 eV": 37.5}, "error_in_%": {"Ca_pv and W at 400 eV": -43.3, "Ca_sv and W_sv at 400 eV": 26.5, "Ca_sv_GW and W_sv_GW at 900 eV": 8.3}}, {"distance_Å": 1.4, "all_electrons_eV": 21.19, "VASP_eV": {"Ca_pv and W at 400 eV": 11.92, "Ca_sv and W_sv at 400 eV": 26.13, "Ca_sv_GW and W_sv_GW at 900 eV": 22.44}, "error_in_%": {"Ca_pv and W at 400 eV": -43.8, "Ca_sv and W_sv at 400 eV": 23.3, "Ca_sv_GW and W_sv_GW at 900 eV": 5.9}}, {"distance_Å": 1.5, "all_electrons_eV": 12.4, "VASP_eV": {"Ca_pv and W at 400 eV": 6.699, "Ca_sv and W_sv at 400 eV": 14.86, "Ca_sv_GW and W_sv_GW at 900 eV": 12.89}, "error_in_%": {"Ca_pv and W at 400 eV": -46.0, "Ca_sv and W_sv at 400 eV": 19.8, "Ca_sv_GW and W_sv_GW at 900 eV": 4.0}}, {"distance_Å": 1.6, "all_electrons_eV": 6.747, "VASP_eV": {"Ca_pv and W at 400 eV": 3.374, "Ca_sv and W_sv at 400 eV": 7.978, "Ca_sv_GW and W_sv_GW at 900 eV": 6.953}, "error_in_%": {"Ca_pv and W at 400 eV": -50.0, "Ca_sv and W_sv at 400 eV": 18.2, "Ca_sv_GW and W_sv_GW at 900 eV": 3.0}}, {"distance_Å": 1.8, "all_electrons_eV": 1.093, "VASP_eV": {"Ca_pv and W at 400 eV": 0.162, "Ca_sv and W_sv at 400 eV": 1.573, "Ca_sv_GW and W_sv_GW at 900 eV": 1.128}}, {"distance_Å": 2.0, "all_electrons_eV": -0.921, "VASP_eV": {"Ca_pv and W at 400 eV": -1.032, "Ca_sv and W_sv at 400 eV": -0.681, "Ca_sv_GW and W_sv_GW at 900 eV": -0.936}}, {"distance_Å": 2.2, "all_electrons_eV": -1.684, "VASP_eV": {"Ca_pv and W at 400 eV": -1.598, "Ca_sv and W_sv at 400 eV": -1.582, "Ca_sv_GW and W_sv_GW at 900 eV": -1.71}}]}, "notes_on_the_results": {"doubts": ["At 2 Å a coupled-cluster amplitude is over 0.25, so one determinant describes the pair poorly, and MP2 and CCSD(T) are less sure there."]}, "run_times": ["a free atom's levels in PySCF, in r²SCAN and then Hartree–Fock, to choose its frozen core, 2 runs (1 atoms): 3 to 18 s each on 16 vCPUs (AMD EPYC).", "all-electron runs of a free atom in PySCF: a search of its configurations in r²SCAN, and then LDA, PBE0, ωB97M-V, Hartree–Fock, MP2 and CCSD(T), 2 runs (1 atoms): 25 to 366 s each on 16 vCPUs (AMD EPYC, Intel Xeon).", "all-electron runs of the pair at each distance in PySCF: a search of its configurations in r²SCAN, and then LDA, PBE0, ωB97M-V, Hartree–Fock, MP2 and CCSD(T) (2 atoms): 7,311 s on 32 vCPUs (Intel Xeon).", "a search of the pair's configurations, in all-electron Hartree–Fock in PySCF (2 atoms): 6,684 s on 16 vCPUs (AMD EPYC).", "all-electron runs of a free atom in PySCF, from each high-spin filling of its s and d orbitals: r²SCAN, LDA, PBE0, ωB97M-V, Hartree–Fock, MP2 and CCSD(T) (1 atoms): 236 s on 16 vCPUs (Intel Xeon).", "all-electron r²SCAN single points without spin in PySCF, of the pair and its atoms (2 atoms): 186 s on 16 vCPUs (AMD EPYC)."]}